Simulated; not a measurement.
{"material": "amorphous Sb₁₅Se₈₅", "family": "infrared chalcogenide glasses", "design": {"base": "Se", "second": "Sb", "second_percent": 15, "third": null, "third_percent": 0, "fourth": null, "fourth_percent": 0}, "nominal_atomic_percent": {"Sb": 15.0, "Se": 85.0}, "method": "One cell of this glass. A learned potential (a NEP) made a melt of about 100 atoms at 1400 K. The DFT code then cooled it on r²SCAN+rVV10's own forces, from 1200 to 300 K at 14 K/ps under 0.3 GPa, at Γ, with large-core PAW datasets, a cutoff of 300 eV, a smearing of 0.15 eV, steps of 10 fs and a loose convergence of the electrons. It then relaxed the atoms and the volume at 0 K, with its usual datasets. One cell's values scatter about the glass's. The load was chosen to bring six trial glasses near their measured densities when a learned potential cooled them. So fast a quench leaves more disorder than a real glass has, and the composition may really crystallise or unmix. The DFT code calculated the cells in r²SCAN+rVV10 at Γ, without spin. A cell counts as relaxed if no force is over 0.15 eV/Å. A learned potential proposes how the ions follow a strain or a field, and directions in which it slides are pinned. That can leave one cell's modulus a fifth too high. The moduli are Voigt's averages, an upper bound. Neighbours are counted within 0.4 Å of the sum of their covalent radii but not across four-membered rings, and their means are over the atoms. The mean bond length averages each kind of bond's median. The formation energy is from the elements' crystals, in the same build and at the same cutoff but on their own k-meshes, with no correction. The electrons' responses are plain r²SCAN's. ε∞ and the Born charges are by perturbation theory, on a shifted 2×2×2 mesh. The spectrum is the DFT code's, of independent electrons on a 2×2×2 mesh, with the empty bands raised by HSE06's shift. Tauc's line is fitted where α is 100,000 to 400,000 per cm. The index is at 1550 nm, from that spectrum alone. The index leaves out the defects' absorption, below the Tauc gap or under 0.25 eV in r²SCAN. From that cut up to the foot of the range of Tauc's fit, or to 0.2 eV above the cut if that is higher, ε₂ is capped by a curve of Tauc's form, (1 − cut/E)², which is scaled to meet the spectrum there, so that ε₂ falls to zero with no step. That shape is a choice. The cut, and the share of ε₂ that the cap keeps, are the whole glass's. A nearly gapless cell's index can be a fifth from the others'. In plain r²SCAN this cell's gap is 1.15 eV at Γ, but 0.99 eV on the spectrum's mesh, so a gap at Γ overstates its band gap.", "check_against_measurements": "None of these values has been checked against measurements.", "atoms_in_the_cell": {"Sb": 16, "Se": 88}, "density_g_per_cm3": 4.61, "youngs_modulus_gpa": null, "mean_coordination": 2.192, "mean_bond_length_angstrom": 2.472, "formation_energy_ev_per_atom": -0.013, "static_dielectric_constant": 13.487, "refractive_index": 2.853, "tauc_gap_ev": 1.447, "bulk_modulus_gpa": null, "shear_modulus_gpa": null, "electronic_dielectric_constant": 8.473, "hse06_gap_between_levels_at_gamma_ev": 1.584, "failures": [], "structure_relaxed_by_dft": {"cubic_cell_side_angstrom": 14.743, "positions_angstrom": {"Sb": [[10.235, 6.086, 4.448], [1.881, 13.891, 9.099], [9.715, 0.627, 4.893], [0.984, 13.577, 13.566], [0.678, 5.655, 0.142], [8.892, 1.011, 1.326], [4.03, 5.503, 5.661], [8.62, 1.788, 8.196], [9.111, 2.248, 12.543], [4.926, 12.848, 13.853], [11.424, 4.42, 7.565], [13.107, 11.083, 2.63], [12.801, 0.264, 1.901], [3.218, 9.315, 12.878], [2.023, 5.86, 9.168], [4.408, 8.533, 8.569]], "Se": [[10.842, 8.802, 14.564], [4.23, 0.993, 11.748], [5.005, 2.389, 3.622], [10.068, 11.304, 11.914], [1.346, 12.931, 6.683], [8.346, 7.897, 4.644], [14.241, 8.549, 5.013], [7.013, 5.388, 9.476], [13.788, 11.485, 0.116], [12.129, 10.347, 11.594], [13.587, 13.454, 11.848], [7.956, 11.805, 5.132], [11.394, 7.082, 13.051], [11.394, 6.841, 6.627], [1.115, 4.783, 12.399], [12.036, 8.584, 10.001], [12.91, 2.305, 11.612], [7.141, 7.925, 1.141], [2.158, 1.213, 12.81], [13.376, 1.077, 8.477], [6.363, 1.498, 6.805], [10.906, 1.575, 14.548], [12.285, 13.332, 14.654], [4.248, 13.7, 4.454], [3.936, 1.663, 9.43], [1.702, 9.107, 0.235], [14.564, 4.772, 8.299], [4.917, 10.363, 14.532], [2.456, 12.101, 12.132], [12.032, 1.823, 5.045], [2.728, 6.423, 3.602], [0.987, 6.892, 11.303], [7.803, 14.696, 12.424], [2.267, 14.609, 5.31], [3.657, 9.809, 4.93], [13.104, 3.83, 2.332], [0.473, 4.697, 5.996], [4.038, 6.96, 14.142], [5.756, 11.609, 10.248], [7.588, 7.522, 8.417], [1.956, 8.063, 7.811], [6.781, 13.059, 1.004], [5.729, 2.365, 0.178], [14.471, 7.981, 14.283], [6.028, 4.351, 4.464], [9.626, 5.504, 13.143], [9.169, 2.67, 3.375], [5.155, 0.046, 8.155], [10.878, 5.083, 10.025], [4.04, 8.321, 3.175], [8.689, 8.956, 2.599], [10.087, 10.803, 5.267], [11.385, 12.628, 6.085], [13.209, 4.335, 0.053], [13.472, 0.35, 6.205], [3.621, 12.292, 2.684], [14.166, 12.876, 9.624], [13.139, 9.731, 8.245], [0.92, 1.534, 8.851], [5.482, 9.087, 6.27], [11.751, 7.353, 2.721], [14.04, 13.314, 3.448], [7.203, 11.6, 7.346], [13.792, 6.664, 3.66], [7.413, 5.634, 1.439], [0.449, 2.725, 2.699], [3.894, 2.915, 1.667], [10.726, 12.507, 8.378], [5.09, 5.78, 10.778], [12.918, 4.747, 11.082], [0.381, 1.16, 0.934], [8.852, 4.188, 7.116], [8.443, 8.939, 10.048], [9.046, 9.877, 13.68], [0.545, 9.979, 3.486], [7.343, 2.377, 10.314], [5.905, 6.002, 13.091], [10.926, 1.55, 10.767], [8.524, 13.28, 8.462], [2.45, 3.429, 5.784], [9.98, 13.849, 2.775], [6.611, 9.721, 11.349], [8.515, 13.223, 14.137], [3.265, 13.834, 0.899], [3.703, 10.928, 9.252], [0.281, 10.556, 9.323], [9.517, 4.86, 0.643], [5.254, 3.451, 12.97]]}}, "notes_on_the_results": {"why_null": "Values of youngs_modulus_gpa, bulk_modulus_gpa and shear_modulus_gpa that aren't known to be sound are left out."}, "run_times": ["melt and quench on a learned NEP in LAMMPS, and an anneal on PET-MAD-S 1.6, of which only 4 hot melts are used here, 6 runs (97 to 104 atoms): 945 to 1,738 s each on 4 vCPUs (AMD EPYC, Intel Xeon).", "r²SCAN+rVV10 dynamics in the DFT code, for one of a quench's four stages, 16 runs (97 to 104 atoms): 159 to 269 s each on one H100.", "r²SCAN+rVV10 relaxation, 4 runs (97 to 104 atoms): 264 to 1,378 s each on 8 vCPUs (Intel Xeon).", "r²SCAN optical spectrum and HSE06 levels in the DFT code, 4 runs (97 to 104 atoms): 269 to 630 s each on 16 vCPUs (Intel Xeon).", "r²SCAN+rVV10 elastic constants in the DFT code, with the ions' moves proposed by the learned potential PET-MAD-S 1.6, 4 runs (97 to 104 atoms): 162 to 213 s each on 16 vCPUs (AMD EPYC, Intel Xeon).", "r²SCAN response to a field in the DFT code, 4 runs (97 to 104 atoms): 20 to 25 s each on one H100.", "r²SCAN+rVV10 force constants in the DFT code, along moves proposed by the learned potential PET-MAD-S 1.6, 4 runs (97 to 104 atoms): 125 to 261 s each on 16 vCPUs (AMD EPYC, Intel Xeon)."]}